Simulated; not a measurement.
{"formula": "Ba2ZnSbN", "space_group": "P2_1/m", "property": "lattice thermal conductivity", "of": {"temperature_K": 300}, "method": {"name": "the phonons' Boltzmann equation with three-phonon, four-phonon and isotope scattering, and wave-like tunnelling between branches, on forces from r²SCAN+rVV10", "program": "The DFT code, phono3py 4.13 and FourPhonon 1.3, with our own scripts for the force constants", "known_error": "In our test of r²SCAN near 300 K on 44 crystals that are bonded in three dimensions, it lay typically 13% above single crystals' measured values and 50% above polycrystals', and one in ten was off by a factor of 2."}, "notes": ["The crystal is taken as perfectly ordered, and any mixing of its elements on one kind of site, as in a solid solution, would usually lower the conductivity, and greatly if their masses differ widely.", "The conductivity is a mean over directions, for the perfect lattice as it is at 0 K, whether or not that survives to this temperature.", "The force constants were fitted to the forces in 142 randomly displaced supercells, with Born charges found by perturbation theory with r²SCAN.", "The strongest bonds set the cubic forces' share, which says little of a loosely held atom.", "The carriers' medians are weighted by the heat that each mode carries, and that of the free path needn't be the product of the other two. These medians follow whichever modes still carry the heat, so more scattering can raise them.", "Branches are counted from the lowest at each wavevector.", "The phonons' mesh has 945 wavevectors, and a listed mode's share of the heat is that of all its equivalent wavevectors together. The modes nearest Γ also stand for the longer waves that the mesh misses, so their shares, and those of the lowest frequencies, depend on the mesh.", "Tunnelling between branches is in the conductivity, and is left out of the shares of the heat and of the medians.", "An element's sites are numbered in the order in which the structure lists them.", "Wavevectors q are in the reciprocal axes of the conventional cell.", "The values leave out spin–orbit coupling.", "The remaining notes are on the crystal's structure and ground state.", "Without spin–orbit coupling, a narrow gap in r²SCAN+rVV10 of a compound of Sb, Te, Hg or Tl can be too wide as well as too narrow."], "structure": {"cell": {"a": 7.335, "b": 4.35, "c": 9.362, "beta": 108.84}, "sites": [["Ba", "2e", 0.1893, 0.25, 0.3709], ["Ba", "2e", 0.201, 0.25, 0.9654], ["Zn", "2e", 0.5541, 0.25, 0.7582], ["Sb", "2e", 0.6644, 0.25, 0.3005], ["N", "2e", 0.8281, 0.25, 0.831]], "relaxed_in": "r²SCAN+rVV10", "starting_structure": "a calculated one from the Alexandria database"}, "values": {"conductivity_W_per_m_K": 2.3, "conductivity_by_axis_W_per_m_K": {"a": 2.0, "b": 3.0, "c": 1.6}, "principal_conductivities_W_per_m_K": [1.6, 2.2, 3.0], "isotopically_pure_conductivity_W_per_m_K": 2.3, "conductivity_in_100_nm_grains_W_per_m_K": 1.7, "conductivity_by_axis_within_one_100_nm_grain_W_per_m_K": {"a": 1.4, "b": 2.4, "c": 1.1}, "frequency_below_which_heat_is_carried_in_100_nm_grains_cm-1": {"50%": 51, "90%": 111}, "percent_of_heat_by_the_lowest_three_branches_in_100_nm_grains": 59, "lattice_thermal_diffusivity_mm2_per_s": 1.7, "isochoric_heat_capacity_MJ_per_m3_K": 1.37, "heat_carriers": {"median_free_path_nm": 23, "median_speed_km_per_s": 1.9, "median_lifetime_ps": 11, "percent_of_heat_capacity_that_carries_half_the_heat": 1.6}, "frequency_below_which_heat_is_carried_cm-1": {"50%": 41, "90%": 92}, "percent_of_heat_by_frequency_cm-1": {"0 to 25": 28, "25 to 50": 33, "50 to 75": 22, "75 to 100": 8, "100 to 125": 3, "125 to 150": 0, "150 to 175": 0, "175 to 200": 0, "200 to 225": 1, "over 225": 4}, "percent_of_heat_by_branch": {"1": 23, "2": 22, "3": 23, "4": 5, "5": 5, "6": 3, "7 to 30": 20}, "modes_that_carry_the_most_heat": [{"branch": 3, "at": "q = (0, 0, 1/7)", "equivalent_wavevectors": 2, "frequency_cm-1": 18, "speed_km_per_s": 3.5, "lifetime_ps": 64, "percent_of_heat": 2.0}, {"branch": 2, "at": "q = (1/9, 0, 0)", "equivalent_wavevectors": 2, "frequency_cm-1": 11, "speed_km_per_s": 2.0, "lifetime_ps": 180, "percent_of_heat": 1.9}, {"branch": 1, "at": "q = (0, 0, 1/7)", "equivalent_wavevectors": 2, "frequency_cm-1": 10, "speed_km_per_s": 1.9, "lifetime_ps": 200, "percent_of_heat": 1.9}, {"branch": 3, "at": "q = (0, 1/15, 0)", "equivalent_wavevectors": 2, "frequency_cm-1": 21, "speed_km_per_s": 4.1, "lifetime_ps": 43, "percent_of_heat": 1.9}, {"branch": 3, "at": "q = (1/9, 0, −1/7)", "equivalent_wavevectors": 2, "frequency_cm-1": 22, "speed_km_per_s": 3.4, "lifetime_ps": 57, "percent_of_heat": 1.8}, {"branch": 3, "at": "q = (1/9, 0, 0)", "equivalent_wavevectors": 2, "frequency_cm-1": 20, "speed_km_per_s": 3.8, "lifetime_ps": 47, "percent_of_heat": 1.8}, {"branch": 3, "at": "q = (1/9, 1/15, 0)", "equivalent_wavevectors": 4, "frequency_cm-1": 28, "speed_km_per_s": 3.7, "lifetime_ps": 28, "percent_of_heat": 1.7}, {"branch": 2, "at": "q = (0, 1/15, 1/7)", "equivalent_wavevectors": 4, "frequency_cm-1": 15, "speed_km_per_s": 2.1, "lifetime_ps": 87, "percent_of_heat": 1.7}], "heat_capacity_weighted_anharmonic_linewidth_percent_of_frequency": 2.4, "cubic_forces_at_classical_thermal_displacements_percent_of_harmonic": 21, "four_phonon_percent_of_heat_carrying_phonons_scattering": 10, "tunnelling_percent_of_conductivity": 5}, "ground_state": {"method": "r²SCAN+rVV10", "program": "dft", "energy_above_hull_meV_per_atom": 0, "magnetic_order": "none"}, "notes_on_the_results": {"notes": ["The direction of the lowest principal value lies 11° from c.", "The conductivity would be 20% higher without four-phonon scattering, and 1% lower in the relaxation-time approximation.", "Our own correction for the longest sound waves, which phono3py's mesh samples poorly, gives 10% of the conductivity.", "The grains' walls are taken to scatter every phonon. The conductivity in grains includes 0.11 W/(m K) of tunnelling, which was calculated again with the walls' scattering added to the modes' widths. The values by axis within one grain include tunnelling.", "Tunnelling isn't calculated again for the mean values without four-phonon scattering and with one isotope of each element, but is held at 0.11 W/(m K).", "By the fitted force constants, the lowest optical mode at Γ is 51 cm⁻¹, with 51% of its kinetic energy on Ba (44% on Ba1), 28% on Sb and 20% on Zn; and the lowest mode of the waves that double the cell, at q = (0, 0, 1/2), is 29 cm⁻¹, moving the atoms mostly along a, with 56% of its kinetic energy on Ba (37% on Ba2 and 19% on Ba1), 25% on Sb and 15% on Zn. Under 40 cm⁻¹ the fit can be off by tens of cm⁻¹, and can hide a weak instability. A mode can be low because its atoms are heavy, so these shares needn't show which atom is held most loosely.", "A separate calculation of its harmonic spectrum, by frozen waves, found no imaginary mode at its own wavevectors."]}, "run_times": {"this_property": ["Drawing of randomly displaced supercells: 1 s on 4 vCPUs (AMD EPYC).", "r²SCAN+rVV10 single point, 146 runs: from 7 s (40 atoms, 6 k-points) to 28 s (50 atoms, 12 k-points) on 16 vCPUs, summing to 32 min.", "r²SCAN DFPT permittivity and Born charges with their ground state (10 atoms, 140 k-points, further k-points of its own for the field's response): 2.6 min on 16 vCPUs (AMD EPYC).", "phono3py and FourPhonon, phonon Boltzmann transport with three-phonon scattering and randomly sampled four-phonon processes, after a fit of force constants to given forces (10 atoms, 945 three-phonon q-points): 5.4 min on 16 vCPUs (AMD EPYC).", "Together these used 11 vCPU-hours."]}}